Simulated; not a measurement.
{"formula": "Al2Si4O11", "space_group": "P-1", "property": "core-level shift in X-ray photoemission", "of": {"line": "Al 2p", "reference": "aluminium, in space group 225"}, "method": {"name": "r²SCAN without spin–orbit coupling, with a core electron taken out of one atom in a supercell of 68 atoms, and the valence electrons relaxed (ΔSCF). Our own script subtracts the reference crystal's result", "program": "VASP 6.6.1, with our DFT code and pydefect 0.10.1 for a charged supercell's images", "known_error": "In our tests on 16 lines of oxides with a gap, 11 shifts were 0.4 to 1.5 eV above the measured ones, by 1.1 on average, and the others, which were Ti's and those of the narrow-gap Bi₂O₂Se, were up to 0.8 below them."}, "notes": ["The hole leaves the supercell charged. The screening part includes a correction of +0.92 eV for its periodic images, with the electrons' permittivity of 2.3 to 2.4 that our DFT code gives in r²SCAN.", "Where Al is bonded to oxygen or fluorine, as here, its line is less sure than usual. In our tests on oxides, a second code's shifts differed from VASP's by 0.3 to 0.5 eV.", "Counted from the valence band's top, as the known error's measurements of such crystals are too, a shift tells as much of that top as of the atom's charge. Counted from the Fermi level, as most spectra are, the line would lie higher by up to that top's real distance from the conduction band. The top is r²SCAN's, whose error differs between kinds of state, so a small shift between two crystals with unlike tops may be the functional's.", "A positive shift is a higher binding energy than the reference's. The initial-state part is from the level's depth in the ground state, and the screening part is positive where the hole is screened less well than in the reference. Satellites, vibrations and surfaces are left out.", "The level's depth is from the crystal's own cell, and the screening part from two runs of the supercell with the same settings, with the hole and without. There the hole's atom is a species of its own, and the others may have softer PAW files.", "The reference was calculated at its measured structure.", "The remaining notes are on the crystal's structure and ground state.", "The gap in r²SCAN+rVV10 is typically 20 to 30% too narrow, by our tests."], "values": {"binding_energy_from_the_valence_band_top_eV": 72.7, "binding_energy_shift_eV": 0.0, "initial_state_part_eV": -2.93, "screening_part_eV": 2.93, "counted_from": "the valence band's top", "reference_counted_from": "the Fermi level"}, "structure": {"cell": {"a": 5.181, "b": 5.188, "c": 9.363, "alpha": 85.86, "beta": 79.26, "gamma": 61.36}, "sites": [["Al", "2i", 0.1879, 0.1873, -0.0002], ["Si", "2i", 0.2325, 0.5103, 0.7021], ["Si", "2i", 0.4128, 0.137, 0.2993], ["O", "1a", 0, 0, 0], ["O", "2i", 0.0612, 0.2811, 0.3687], ["O", "2i", 0.1163, 0.4895, 0.8749], ["O", "2i", 0.3998, 0.1813, 0.6319], ["O", "2i", 0.4612, 0.6431, 0.6755], ["O", "2i", 0.449, 0.0757, 0.1259]], "relaxed_in": "r²SCAN+rVV10", "starting_structure": "a measured one from the Crystallography Open Database"}, "ground_state": {"method": "r²SCAN+rVV10", "program": "our DFT code", "energy_above_hull_meV_per_atom": 55, "magnetic_order": "none"}, "run_times": {"this_property": ["Our DFT code, r²SCAN DFPT permittivity and Born charges with their ground state (17 atoms, 60 k-points): 35 s on 16 vCPUs (AMD EPYC).", "pydefect, image-charge correction: 2 s on 4 vCPUs (AMD EPYC).", "Its runs, timed or not, include those on its reference."]}}